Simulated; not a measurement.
{"formula": "ScCrPoO6", "space_group": "P-31c", "property": "effective masses", "method": {"name": "r²SCAN without spin–orbit coupling or phonons, as the bare bands' conductivity masses, averaged over each edge's carriers at 300 K", "program": "The DFT code and BoltzTraP2 26.3.1", "known_error": "We have no test on magnets or on bands as narrow as its electrons', whose masses depend strongly on the functional, and whose real carriers often hop as small polarons."}, "notes": ["A carrier's mass is the harmonic mean over directions.", "The distance to the next band is the least at one k-point, among the states within 0.1 eV of the edge.", "The masses are averaged over magnetic domains.", "Spin–orbit coupling on its heavy atoms can change the masses markedly.", "The moments are held in their order, which a real crystal may have lost at 300 K. Another order, even of nearly the same energy, can halve or double a heavy mass.", "The remaining notes are on the crystal's structure and ground state.", "Nearly all the compounds of Po from which the hull is built are copies of like elements' compounds, so a missing competing phase is likelier than usual.", "Without spin–orbit coupling, the gap in r²SCAN of a compound of Pb, Bi or Po can be far wider than the real one, as it is in PbTe and Bi₂Te₃.", "r²SCAN can choose the wrong magnetic order, or give one to a crystal that really has none."], "caution": "Some of these results are doubtful; see the notes after them.", "structure": {"cell": {"a": 5.203, "c": 9.029}, "sites": [["Sc", "2b", 0, 0, 0], ["Cr", "2c", "1/3", "2/3", 0.25], ["Po", "2d", "2/3", "1/3", 0.25], ["O", "12i", -0.0236, 0.3319, 0.6313]], "relaxed_in": "r²SCAN", "starting_structure": "a guess, made by putting other elements into another crystal's structure, with its cell estimated from like compounds, by learned potentials and a fit to DFT's volumes"}, "values": {"electron_mass_mₑ": 7.4, "electron_masses_by_direction_mₑ": {"in the ab plane": 6.8, "along c": 8.9}, "electron_density_of_states_mass_mₑ": 9.1, "effective_density_of_conduction_states_at_300_K_per_cm3": 6.8e+20, "distance_to_the_next_conduction_band_of_its_spin_eV": 0.0, "hole_mass_mₑ": 2.6, "hole_masses_by_direction_mₑ": {"in the ab plane": 2.0, "along c": 5.9}, "hole_density_of_states_mass_mₑ": 5.0, "effective_density_of_valence_states_at_300_K_per_cm3": 2.8e+20, "distance_to_the_next_valence_band_of_its_spin_eV": 0.0}, "ground_state": {"method": "r²SCAN", "program": "dft", "energy_above_hull_meV_per_atom": 150, "magnetic_order": "antiferromagnetic"}, "notes_on_the_results": {"notes": ["HSE06 puts a band edge in another valley, so the masses may differ from these.", "The gap of these bands, 0.52 eV, is well under HSE06's, 1.66, but HSE06 can overstate the gaps of such compounds, so either may be the nearer.", "The real crystal may be a metal, without these band edges.", "The magnetic cell is twice as large as the crystal's primitive cell. That folds the bands, so the next band can be the same one, brought from another wavevector.", "The remaining notes are on the crystal's structure and ground state.", "A non-collinear magnetic order, of which none was calculated, is likely to be lower.", "In its magnetic order, a distortion shifts atoms by up to 0.01 Å, which is averaged out in the structure that is given.", "The ground state's band edges weren't searched for again with spin–orbit coupling, so its gap with that may be too wide."]}, "run_times": {"this_property": ["r²SCAN single point with band energies, 7 runs (36 atoms, 90 k-points, spin-polarised): from 30 s (bands at 14 k-points) to 5.7 min (bands at 320 k-points) on 16 vCPUs, summing to 22 min.", "BoltzTraP2, band interpolation and Boltzmann transport (36 atoms, 16 bands, 563 irreducible k-points): 25 s on 4 vCPUs (Intel Xeon).", "Together these used 5.9 vCPU-hours."]}}